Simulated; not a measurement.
{"formula": "ScPoI", "space_group": "Pmmn", "property": "electric field gradients and quadrupole couplings", "method": {"name": "r²SCAN+rVV10", "program": "dft", "known_error": "In our tests on 74 crystals, 83 quadrupole couplings of various elements lay typically 10% from the measured ones, and within 25% four times in five, though small ones can be far off."}, "notes": ["The gradients are for atoms at rest. Vzz is the tensor's principal value of largest size. A coupling is the size of eQVzz/h, for the isotope's tabulated quadrupole moment Q (Stone, IAEA, INDC(NDS)-0833, 2021).", "Spin–orbit coupling is left out, which can move the gradients at and beside Po and I. In our tests it moved some heavy elements' by next to nothing, and Bi's in Bi₂Se₃ by over half.", "We haven't compared a gradient at Po with measurement, so the known error doesn't cover it.", "The remaining notes are on the crystal's structure and ground state.", "Nearly all the compounds of Po from which the hull is built are copies of like elements' compounds, so a missing competing phase is likelier than usual.", "The ground state's two gaps alone don't show whether spin–orbit coupling has inverted the bands.", "Without spin–orbit coupling, the gap in r²SCAN+rVV10 of a compound of Pb, Bi or Po can be far wider than the real one, as it is in PbTe and Bi₂Te₃.", "With spin–orbit coupling a gap in r²SCAN+rVV10 is usually too narrow, unless the bands are inverted, so it needn't be nearer the real one than the gap without."], "structure": {"origin_choice": 2, "cell": {"a": 4.12, "b": 5.991, "c": 8.464}, "sites": [["Sc", "2a", 0.25, 0.25, 0.1279], ["Po", "2b", 0.25, 0.75, 0.1288], ["I", "2b", 0.25, 0.75, 0.6315]], "relaxed_in": "r²SCAN+rVV10", "starting_structure": "a guess, made by putting other elements into another crystal's structure, with its cell estimated from like compounds, by learned potentials and a fit to DFT's volumes"}, "values": {"sites": {"Sc": {"Vzz_1e21_V_per_m2": 1.81, "asymmetry": 0.38, "isotope": "45Sc", "quadrupole_coupling_size_MHz": 9.62, "highest_NQR_line_MHz": 2.03}, "Po": {"Vzz_1e21_V_per_m2": 9.8, "asymmetry": 0.37}, "I": {"Vzz_1e21_V_per_m2": -18.6, "asymmetry": 0.18, "Vzz_axis": "along b", "isotope": "127I", "quadrupole_coupling_size_MHz": 309, "highest_NQR_line_MHz": 92.2}}}, "ground_state": {"method": "r²SCAN+rVV10", "program": "dft", "energy_above_hull_meV_per_atom": 11, "magnetic_order": "none"}, "notes_on_the_results": {"notes": ["By Löwdin's projections, I's p orbital along the axis of Vzz holds 1.87 electrons, and the two across it 1.74 each on average. These counts move charge from anions to cations, so they compare only between sites with like neighbours, and to about 0.03 electron. In our tests an imbalance of under 0.2 electron followed the gradient poorly."]}, "run_times": {"this_property": ["r²SCAN+rVV10 single point with electric field gradients (6 atoms, 200 k-points): 46 s on 4 vCPUs (Intel Xeon).", "r²SCAN+rVV10 single point (6 atoms, 200 k-points): 26 s on 4 vCPUs (Intel Xeon).", "Together these used 4.8 vCPU-minutes."]}}